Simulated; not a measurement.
{"formula": "LiIrF6", "space_group": "R-3", "property": "band gap and magnetic moments under pressure", "method": {"name": "r²SCAN, from cells of slightly less and more volume with the shape and atoms relaxed, at 0 K", "program": "dft", "known_error": "In our tests of r²SCAN on nine mostly stiff crystals without moments, the gap's dE/d ln V was on average 1.0 eV from the measured one and its dE/dP 7 meV per GPa, though a soft crystal's error per GPa can be many times that, and those tests say nothing of a magnet's slopes."}, "notes": ["The slopes leave out spin–orbit coupling, which can change them.", "The remaining notes are on the crystal's structure and ground state.", "The magnetic orders were compared without spin–orbit coupling, which is strong on Ir, and can change which is lowest.", "r²SCAN can choose the wrong magnetic order, or give one to a crystal that really has none."], "caution": "Some of these results are doubtful; see the notes after them.", "structure": {"cell": {"a": 4.995, "c": 13.638}, "sites": [["Li", "3a", 0, 0, 0], ["Ir", "3b", 0, 0, 0.5], ["F", "18f", 0.0133, 0.3753, 0.2477]], "relaxed_in": "r²SCAN", "starting_structure": "a measured one from the Crystallography Open Database"}, "values": {"gap_slope_with_pressure_meV_per_GPa": -4.2, "gap_slope_with_log_volume_eV": 0.08, "least_direct_gap_slope_with_log_volume_eV": 0.29, "log_moment_slope_with_log_volume": 0.03, "hydrostatic_bulk_modulus_GPa": 19.5}, "ground_state": {"method": "r²SCAN", "program": "dft", "energy_above_hull_meV_per_atom": 0, "band_gap_eV": 0.38, "band_gap_with_spin_orbit_eV": 0.45, "magnetic_order": "antiferromagnetic"}, "notes_on_the_results": {"notes": ["With 1% less and more volume (steps of 0.01 in ln V), and the shape and atoms relaxed, in the same magnetic order, the pressure changes by +0.20 and −0.19 GPa, which is a bulk modulus of 19.5 GPa. Each 1% of volume changes a by 0.47% and c by 0.06%.", "The r²SCAN gap changes by −1 meV when squeezed and by +1 meV when stretched, so dE/d ln V is 0.08 eV and dE/dP is −4.2 meV per GPa.", "The least direct gap changes by −3 meV when squeezed and by +3 meV when stretched, so its dE/d ln V is 0.29 eV and its dE/dP is −14.8 meV per GPa.", "The integral of the spin density's size, which is 0.26 μB per atom, changes by −0.03% when squeezed and by +0.03% when stretched, so d ln m/d ln V is 0.03.", "A slope of under 1 eV in the volume is within the method's error, so even its sign is unsure.", "The remaining notes are on the crystal's structure and ground state.", "In its magnetic order, a distortion strains the crystal by up to 1.0% and shifts atoms by up to 0.03 Å, which is averaged out in the structure that is given.", "Without a U, the gap in r²SCAN of a compound with moments on an open d shell can be several times too narrow.", "By the formula's charges, its Ir has four 5d electrons, and in an octahedron spin–orbit coupling usually leaves such an ion with no moment (J = 0). So the real crystal may well have no moments on Ir, and no order of them. In our tests K₂OsBr₆ and Ba₂YIrO₆ kept their moments even with the coupling, though both are really non-magnetic (Warzanowski et al., doi:10.1103/PhysRevB.108.125120, 2023; and Hammerath et al., arXiv:1707.06027, 2017)."]}, "run_times": {"this_property": ["r²SCAN relaxation in a fixed cell, 11 runs (32 atoms, 112 k-points, spin-polarised): from 34 s (1 step) to 3.0 min (9 steps) on 16 vCPUs (AMD EPYC), summing to 16 min.", "r²SCAN single point with band energies, 3 runs (32 atoms, 112 k-points, bands at 69 k-points, spin-polarised): 41 to 46 s each on 16 vCPUs (AMD EPYC), summing to 2.2 min.", "Together these used 5.0 vCPU-hours."]}}